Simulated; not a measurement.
{"step": "COOH* → CO2* + H*", "face": "tetragonal MoSi₂(110)", "about": "Part of a network of reactions for the thermal atomic layer deposition of MoSi2 on itself. The slab was cut from the crystal at rev-vdW-DF2's lattice (a = 3.215, c = 7.867 Å), and is 6.8 Å thick, with its lowest 50% of atoms held and Mo and Si outermost. In rev-vdW-DF2 its surface energy is 8% above that of the lowest face that was tried, (112), at chemical potentials midway between those of the film's equilibria with its two neighbouring solids. In rev-vdW-DF2's tests of this slab with Cl, CO and an adatom, a finer k-mesh than the energies' moved an energy of adsorption by up to 0.005 eV (0.2%), a wider cell (where the site was the same) by 0.007 eV (0.3%), and more held layers by 0.04 eV (2.1%), where the percentages are of those energies' mean size. The film is taken to be this form of the crystal, though it may grow in another, or be amorphous.", "method": "Plane-wave PAW DFT in our DFT code. rev-vdW-DF2 made the structures and vibrations, from starts that learned potentials proposed, and r²SCAN+rVV10, optB88-vdW and RPBE are single points on those structures. optB88-vdW is close kin to rev-vdW-DF2, so their agreement shows little, and RPBE has no dispersion, so it binds large fragments too weakly. A star marks what is adsorbed. Each fragment is alone in its cell on a clean face, where a film that grows is crowded and rough. Energies are electronic, with no zero-point energy unless they say so. The slab is Mo28Si56, with its lowest 42 atoms held, in a cell of 1.25 nm² by 25 Å, with a dipole correction. Its k-mesh is 2×2 shifted for structures and 3×3 for energies, which are extrapolated from a Gaussian smearing of 0.2 eV. Each energy had a search for lower electronic states. rev-vdW-DF2's also tested for a magnet, and the other methods have spin only where it found one. Wavenumbers are with the slab held still, so by the reduced mass the stretch of a bond to one of its atoms is too low, by up to about half where that atom is much the lighter. Reactants and products are each at their lowest found, and apart, from runs that aren't among those timed here. Atoms count as bonded within 1.22 times the sum of their covalent radii plus 0.1 Å, and hollows of different stacking aren't told apart.", "search": "The learned potential PET-MAD began 18 scans and 40 guesses with the bonds half made, and refined the lowest, which it also tried at 24 other places. Another learned potential climbed from 32 copies of the lowest tops. DFT tried 3 of the lowest paths, and a lower one may exist. Moves between sites and conformers are taken to be faster than the step. One calculator jumped between all these structures, which is the likely cause of any warning on its trajectory's energy.", "known_errors": ["Against 15 barriers of small molecules on Ru, Rh, Ir and NiAl, derived from measurements (three are those of functionals that match molecular beams, one of them RPBE), the mean absolute error was 0.41 eV (46% of the mean size) in rev-vdW-DF2, 0.50 (55%) in r²SCAN+rVV10, 0.35 (39%) in optB88-vdW and 0.16 (18%) in RPBE. On average rev-vdW-DF2 put the 7 from the gas 0.56 eV (77%) too low, the 5 splittings on the surface 0.29 eV (31%) too low and the 3 recombinations 0.28 eV (22%) too high. In rev-vdW-DF2, 29 differences between them of over 0.2 eV (0.87 on average) were 58% off, and 86% had the right sign. So rev-vdW-DF2 missed our pass mark (0.2 eV and 25%, with differences under 50% off and 85% right in sign). RPBE met it. Trends between faces are barely tested. No measured case had a halogen, a precursor or a large ligand, or was on Mo or a silicide.", "A random 162 steps were searched again on PET-MAD alone, about three times as hard and from another seed. In rev-vdW-DF2 its top was over 0.1 eV lower (about 14% of a typical barrier) in 24, and that much higher in 11. Only 10 of the lower ones were converged saddles that lead to the products, and those were at most 0.5 eV lower.", "As a test of the program alone, VASP made r²SCAN+rVV10 single points on the same structures for 1099 steps of smaller fragments without spin. Its barriers differed from our DFT code's by a mean 0.004 eV (0.6% of their mean size), and by at most 0.03."], "outcome": "The top is a saddle that was converged on DFT's forces, with a negative curvature along its mode. DFT relaxations from its two sides gave the structures before and after it. Those could stop at 0.05 eV/Å, so either may be a shelf and no true minimum.", "top_above_the_reactants_eV": {"rev-vdW-DF2": 0.85, "r²SCAN+rVV10": 0.88, "optB88-vdW": 0.92, "RPBE": 0.88, "range": "0.07 eV, 8% of their mean size (0.07 eV without RPBE)"}, "reaction_energy_eV": {"rev-vdW-DF2": -0.31, "r²SCAN+rVV10": -0.43, "optB88-vdW": -0.32, "RPBE": -0.01, "range": "0.42 eV, 157% of their mean size (0.12 eV without RPBE)", "signs": "too near zero to tell"}, "rates": {"about": "By transition-state theory, at kT/h over the highest in free energy of the top and the two sides, with no tunnelling, diffusion or count of equivalent paths. Where two fragments meet, a constant is per site, and is to be multiplied by both coverages. The adsorbate's atoms vibrate harmonically on a rigid slab, with imaginary modes and those under 50 cm⁻¹ raised to that, which understates the entropy of what is loosely bound.", "°C": [200, 300, 400], "forward": {"rev-vdW-DF2_zero_point_change_to_the_top_eV": -0.21, "rev-vdW-DF2_prefactor_over_the_top_at_300_°C_per_s": "1.5e+13", "log10_rate_constant_per_s": {"rev-vdW-DF2": [6.3, 7.6, 8.5], "r²SCAN+rVV10": [5.9, 7.2, 8.2], "optB88-vdW": [5.5, 6.9, 7.9], "RPBE": [5.9, 7.2, 8.2], "range": [0.8, 0.7, 0.6], "range_without_RPBE": [0.8, 0.7, 0.6]}}, "backward": {"rev-vdW-DF2_zero_point_change_to_the_top_eV": -0.01, "rev-vdW-DF2_prefactor_over_the_top_at_300_°C_per_s": "2.3e+13", "log10_rate_constant_per_s": {"rev-vdW-DF2": [1.1, 3.3, 4.8], "r²SCAN+rVV10": [-0.5, 1.9, 3.7], "optB88-vdW": [0.3, 2.6, 4.2], "RPBE": [3.9, 5.6, 6.8], "range": [4.4, 3.7, 3.1], "range_without_RPBE": [1.6, 1.4, 1.1]}}}, "in_rev-vdW-DF2": {"apart": {"COOH*": "O to 1 Si; C to 1 Mo", "H*": "H to 1 Mo", "CO2*": "O to 1 Mo; C to 1 Mo and 2 Si; O to 1 Mo and 1 Si"}, "along_the_path": {"before": {"eV_against_the_top_on_the_structures_mesh": -0.41, "parting_O3–H4_Å": 0.99, "bonded": "O to 1 Mo; C to 1 Mo"}, "top": {"eV_against_the_top_on_the_structures_mesh": 0.0, "parting_O3–H4_Å": 1.33, "bonded": "O to 1 Mo; C to 1 Mo"}, "after": {"eV_against_the_top_on_the_structures_mesh": -0.54, "parting_O3–H4_Å": 2.64, "bonded": "O to 1 Mo; C to 1 Mo; H to 1 Mo and 1 Si"}}, "at_the_top": {"bonds_to_the_slab_Å": {"O1–Mo(s)": [2.26], "C2–Mo(s)": [2.15]}, "own_bonds_Å": {"O1–C2": 1.25, "C2–O3": 1.26}, "bader_charge_e": -0.72, "bader_charges_e": {"O1": -1.08, "C2": 1.3, "O3": -1.07, "H4": 0.12}, "work_function_eV": {"clean": 4.45, "with_it": 4.94}, "d_band_centre_of_the_bonded_atoms_when_clean_eV": -0.11, "largest_move_of_a_slab_atom_Å": 0.14, "wavenumbers_cm-1": "1272i 83 118 162 294 356 475 623 708 1136 1200 1655", "structure_Å": "O1 0.00 0.00 2.27; C2 -0.23 -1.18 1.90; O3 -0.44 -2.23 2.56; H4 -0.61 -3.09 1.56; Mo(s) -0.04 -0.18 0.01"}}, "run_times": ["a search for a fragment's poses with the learned potential PET-MAD (88 atoms): 319 s on 16 vCPUs (Intel Xeon).", "a search for a step's saddles with the learned potential PET-MAD (88 atoms): 1,638 s on 16 vCPUs (AMD EPYC).", "rev-vdW-DF2 search for a saddle and its ends in our DFT code, with the learned potential PET-MAD choosing the steps, 2 runs (88 atoms): 923 to 2,220 s each on 16 vCPUs (AMD EPYC, Intel Xeon).", "rev-vdW-DF2 relaxation of a slab in our DFT code (84 atoms): 23 s on 16 vCPUs (AMD EPYC).", "rev-vdW-DF2 single point on a slab in our DFT code, with a search for lower electronic states, 3 runs (84 to 88 atoms): 23 to 340 s each on 16 vCPUs (AMD EPYC).", "r²SCAN+rVV10 single point on a slab in our DFT code, with a search for lower electronic states, 2 runs (84 to 88 atoms): 89 to 164 s each on 16 vCPUs (AMD EPYC, Intel Xeon).", "optB88-vdW single point on a slab in our DFT code, with a search for lower electronic states, 2 runs (84 to 88 atoms): 34 to 65 s each on 16 vCPUs (AMD EPYC).", "RPBE single point on a slab in our DFT code, with a search for lower electronic states, 2 runs (84 to 88 atoms): 37 to 40 s each on 16 vCPUs (AMD EPYC).", "searches for saddles and their ends with a learned potential, and not DFT (88 atoms): 5 s on one shared H100.", "rev-vdW-DF2 force constants of an adsorbate by finite differences in our DFT code (88 atoms): 227 s on 16 vCPUs (AMD EPYC)."]}